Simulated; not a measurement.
{"formula": "Co2MnO6", "space_group": "P-1", "property": "band gap and magnetic moments under pressure", "method": {"name": "r²SCAN+U+rVV10 (U = 2.3 eV on Co and 1.7 eV on Mn), from cells of slightly less and more volume with the shape and atoms relaxed, at 0 K", "program": "dft", "known_error": "In our tests of r²SCAN on nine mostly stiff crystals without moments, the gap's dE/d ln V was on average 1.0 eV from the measured one and its dE/dP 7 meV per GPa, though a soft crystal's error per GPa can be many times that, and those tests say nothing of a magnet's slopes."}, "notes": ["Its molecules, chains or layers are only weakly bound to one another, so the modulus, and any slope per GPa, is rough.", "The remaining notes are on the crystal's structure and ground state.", "The crystal's structure is within 0.1 Å of space group C2/m.", "In our tests on oxides, the gap in r²SCAN with a U missed measured ones by 0.5 eV on average, and was about as often too wide as too narrow.", "r²SCAN+U+rVV10 can choose the wrong magnetic order, or give one to a crystal that really has none.", "With a U, an order of the d orbitals can distort a crystal far more than it really does."], "structure": {"cell": {"a": 2.832, "b": 5.481, "c": 6.119, "alpha": 79.43, "beta": 76.64, "gamma": 89.3}, "sites": [["Co", "2i", 0.3342, 0.6643, 0.3344], ["Mn", "1a", 0, 0, 0], ["O", "2i", 0.1601, 0.109, 0.6788], ["O", "2i", 0.1714, 0.5619, 0.6499], ["O", "2i", 0.4977, 0.7674, 0.0162]], "relaxed_in": "r²SCAN+U+rVV10 (U = 2.3 eV on Co and 1.7 eV on Mn)", "starting_structure": "a calculated one from the Alexandria database"}, "values": {"gap_slope_with_pressure_meV_per_GPa": -41.4, "gap_slope_with_log_volume_eV": 1.96, "least_direct_gap_slope_with_log_volume_eV": 2.29, "log_moment_slope_with_log_volume": 0.16, "hydrostatic_bulk_modulus_GPa": 47.3}, "ground_state": {"method": "r²SCAN+U+rVV10", "program": "dft", "energy_above_hull_meV_per_atom": 164, "band_gap_eV": 1.52, "magnetic_order": "antiferromagnetic"}, "notes_on_the_results": {"notes": ["With 2% less and more volume (steps of 0.02 in ln V), and the shape and atoms relaxed, in the same magnetic order, the pressure changes by +1.07 and −0.82 GPa, which is a bulk modulus of 47.3 GPa. Each 1% of volume changes a by 0.06%, b by 0.59% and c by 0.48%, and the angles too.", "The r²SCAN+U+rVV10 gap changes by −40 meV when squeezed and by +38 meV when stretched, so dE/d ln V is 1.96 eV and dE/dP is −41.4 meV per GPa.", "The least direct gap changes by −47 meV when squeezed and by +45 meV when stretched, so its dE/d ln V is 2.29 eV and its dE/dP is −48.4 meV per GPa.", "The integral of the spin density's size, which is 0.65 μB per atom, changes by −0.33% when squeezed and by +0.31% when stretched, so d ln m/d ln V is 0.16.", "The remaining notes are on the crystal's structure and ground state.", "The crystal's relaxation began in space group C2/m with 9 atoms in the primitive cell, and didn't keep that symmetry."]}, "run_times": {"this_property": ["r²SCAN+U+rVV10 relaxation in a fixed cell, 9 runs (18 atoms, 240 k-points, spin-polarised): from 29 s (1 step) to 70 s (3 steps) on 16 vCPUs (AMD EPYC), summing to 7.4 min.", "r²SCAN+U+rVV10 single point with band energies, 3 runs (18 atoms, 240 k-points, bands at 109 k-points, spin-polarised): 31 to 42 s each on 16 vCPUs (AMD EPYC), summing to 1.8 min.", "Together these used 2.4 vCPU-hours."]}}